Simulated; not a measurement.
{"formula": "YSn2Se4", "space_group": "Cmcm", "property": "Mössbauer parameters", "of": {"nucleus": "119Sn"}, "method": {"name": "r²SCAN+rVV10", "program": "dft", "known_error": "In our tests its isomer shifts missed 27 measured ones by 0.12 mm/s on average, and its splittings were typically a quarter off, and too large for tin(II)."}, "notes": ["The parameters are for atoms at rest. Velocities are for the γ ray of 23.87 keV. The splitting has the sign of eQVzz, for the excited level's tabulated quadrupole moment Q of −132 mb (Stone, IAEA, INDC(NDS)-0833, 2021).", "The isomer shift is against CaSnO₃ or SnO₂, from the density at the nucleus by a straight line that is fitted to the measured shifts of 27 sites. How well it ranks similar crystals hasn't been tested.", "Spin–orbit coupling is left out, which can move the gradients at and beside Sn. In our tests it moved some heavy elements' by next to nothing, and Bi's in Bi₂Se₃ by over half."], "structure": {"cell": {"a": 3.952, "b": 13.531, "c": 13.739}, "sites": [["Y", "4c", 0, 0.1124, 0.25], ["Sn", "8f", 0, 0.3672, 0.0665], ["Se", "4a", 0, 0, 0], ["Se", "4c", 0, 0.4627, 0.25], ["Se", "8f", 0, 0.2841, 0.626]], "relaxed_in": "r²SCAN+rVV10", "starting_structure": "a calculated one from the Alexandria database"}, "values": {"sites": {"Sn": {"isomer_shift_mm_per_s": 3.28, "quadrupole_splitting_mm_per_s": 0.37, "Vzz_1e21_V_per_m2": -4.48, "asymmetry": 0.12, "Vzz_axis": "towards a neighbouring Se"}}}, "ground_state": {"method": "r²SCAN+rVV10", "program": "dft", "energy_above_hull_meV_per_atom": 96, "magnetic_order": "none"}, "notes_on_the_results": {"notes": ["By Löwdin's projections, Sn's valence shell holds 1.74 s and 1.79 p electrons, of which the p orbital along the axis of Vzz holds 0.63 electrons, and the two across it 0.58 each on average. These counts move charge from anions to cations, so they compare only between sites with like neighbours, and to about 0.03 electron. In our tests an imbalance of under 0.2 electron followed the gradient poorly. In a few test crystals an s electron was worth about +3.6 mm/s of shift, and a p electron −0.4."]}, "run_times": {"this_property": ["r²SCAN+rVV10 single point with electric field gradients, 2 runs (14 atoms): 26 s (324 k-points) and 45 s (576 k-points) on 16 vCPUs (Intel Xeon).", "r²SCAN+rVV10 single point (14 atoms, 324 k-points): 38 s on 16 vCPUs (Intel Xeon).", "Together these used 29 vCPU-minutes."]}}